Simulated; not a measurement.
{"formula": "SrIrIn3", "space_group": "P2_1/m", "property": "orbital make-up of the electronic states", "method": {"name": "r²SCAN, with Löwdin's projections of the states", "program": "our DFT code", "known_error": "In our tests on 61 crystals, our DFT code and VASP agreed within 0.05 eV on a centre and 1 point on a share nine times in ten, but another choice of orbitals often changes a share by 10 to 60% of itself, and typically moves a centre by 0.1 eV, or by 0.3 for an early metal's d and 0.7 for a metal's p."}, "notes": ["Our DFT code projects the states on free atoms' orbitals, made orthogonal by Löwdin's method, and our own script averages over energy, so counts and shares are approximate.", "A shell's centre is the mean energy of the middle 80% of its filled states, over all its element's atoms, and its marks are the means around their 10% and 90% points. Its count includes its share of the bonds, so a formally empty shell has one too.", "Energies are from the Fermi level, and states are counted down to −12 eV, or −17 for In 5s and In 5p. A shell may have gaps between its marks, so its centre is a mean and needn't be a level. Weight in a distant band can pull a mark far out, and the centre too.", "Densities of states are of both spins, and are converged to about 5%, except beside narrow peaks and in dips. Those at the Fermi level are averaged over about 0.1 eV, so beside a steep edge they take in its tail.", "The rest of the states lies in shells that aren't named, such as most elements' outer s, or in no orbital, as between the atoms. Most metals' empty p shells aren't projected on, so their neighbours' counts and shares take in part of that weight.", "The empty d shell of Sr is projected on for the shares, and not for the counts.", "The d shell of Sr is wide enough to take in part of the neighbours' states, so its weight at the Fermi level can be too high.", "These states are calculated without spin–orbit coupling, which would split In 5p and Ir 5d."], "structure": {"cell": {"a": 7.495, "b": 4.492, "c": 7.68, "beta": 105.74}, "sites": [["Sr", "2e", 0.206, 0.25, 0.179], ["Ir", "2e", 0.454, 0.25, 0.736], ["In", "2e", 0.0828, 0.25, 0.6544], ["In", "2e", 0.6475, 0.25, 0.4831], ["In", "2e", 0.6531, 0.25, 0.0895]], "relaxed_in": "r²SCAN", "starting_structure": "a calculated one from the Alexandria database"}, "values": {"filled_shells": {"Ir 5d": {"electrons_per_atom": 8.3, "centre_eV": -2.27, "lower_mark_eV": -4.0, "upper_mark_eV": -0.9}, "In 5s": {"electrons_per_atom": 1.2, "centre_eV": -5.53, "lower_mark_eV": -8.3, "upper_mark_eV": -1.8}, "In 5p": {"electrons_per_atom": 2.2, "centre_eV": -2.87, "lower_mark_eV": -6.9, "upper_mark_eV": -0.4}}, "states_at_the_fermi_level_per_eV_per_atom": 0.44, "mean_states_per_eV_per_atom_in_ranges_from_the_fermi_level": {"−1.5 to 0 eV": 0.59, "−0.3 to 0 eV": 0.51, "0 to 0.3 eV": 0.45, "0 to 1.5 eV": 0.4}, "shares_at_the_fermi_level_percent": {"In 5p": 47, "Ir 5d": 21, "Sr 4d": 19, "In 5s": 7, "the rest": 6}, "states_at_the_fermi_level_per_eV_per_atom_of_its_element": {"Sr 4d": 0.41, "Ir 5d": 0.46, "In 5s": 0.053, "In 5p": 0.34}}, "ground_state": {"method": "r²SCAN", "program": "our DFT code", "energy_above_hull_meV_per_atom": 49, "magnetic_order": "none"}, "notes_on_the_results": {"notes": ["Within 1.5 eV of the Fermi level the density of states, per eV and atom and averaged over about 0.1 eV, is highest (0.64) at −0.85 eV. Within 1.5 eV of the Fermi level it is lowest (0.30) at the upper end of that range.", "The remaining notes are on the crystal's structure and ground state.", "Another structure of this formula, one from Alexandria in space group Pnma, lies 30 meV per atom below the crystal."]}, "run_times": {"this_property": ["Our DFT code, r²SCAN single point with density of states, 2 runs (10 atoms, 200 k-points, 1,215-point k-mesh for the density of states): 29 to 31 s each on 16 vCPUs (AMD EPYC).", "Of these, the runs added for the analysis of the shells (methods run: r²SCAN) used 7.7 vCPU-minutes.", "Of these, the runs added for the analysis of the Fermi level (methods run: r²SCAN) used 8.3 vCPU-minutes.", "A calculation may also rest on runs that weren't added for it."]}}